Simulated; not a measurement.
{"formula": "CrSnF5", "space_group": "Immm", "property": "magnetic ground state among collinear orders", "method": {"name": "r²SCAN+U (U = 1 eV on Cr)", "program": "dft", "known_error": "On oxides and halides with a U in our tests, it told rightly whether a magnet has a net moment or is an antiferromagnet in 158 of 184, missed measured ordered moments by 0.3 μB on average, and gave an order to 10 of 11 that really have none. Its competing phases and elements may have used any of our builds. Put on one zero, their energies agreed within 0.13 meV per atom in nine of ten, but about one magnetic run in fifty ended in another state."}, "notes": ["The moments are spins alone, and a site's is that within a sphere whose radius is about 0.4 of its atom's shortest bond.", "The values with spin–orbit coupling rest on a further run, with no atom moved and the spins started along c. All the others leave it out.", "In our tests on five chlorides and bromides, the gap in r²SCAN with a U was up to 1.5 eV too narrow. We have tested no fluoride, whose gap may be several eV too narrow."], "caution": "Some of these results are doubtful; see the notes after them.", "values": {"magnetic_order": "antiferromagnetic", "kind_of_order_is_decided_in_this_method": true, "net_moment_μB_per_formula_unit": 0.0, "site_moments_μB": {"Cr": [2.4, -2.4]}, "with_spin_orbit": {"sizes_of_spin_moments_μB": {"Cr": 2.4}}, "without_it_on_the_same_k_points": {"sizes_of_spin_moments_μB": {"Cr": 2.4}}, "list_of_orders": [{"order": "the ground state's order (spins opposed in all of the Cr–Cr pairs at 3.90 Å, half at 5.73 Å and none at 6.82 Å)", "energy_meV_per_magnetic_atom": -16.1}, {"order": "spins opposed in all of the Cr–Cr pairs at 3.90 Å, half at 5.73 Å and all at 6.82 Å", "energy_meV_per_magnetic_atom": -15.7}, {"order": "spins opposed in none of the Cr–Cr pairs at 3.90 Å, half at 5.73 Å and all at 6.82 Å", "energy_meV_per_magnetic_atom": -0.4}, {"order": "parallel spins", "energy_meV_per_magnetic_atom": 0}]}, "structure": {"cell": {"a": 3.887, "b": 6.832, "c": 8.357}, "sites": [["Cr", "2a", 0, 0, 0], ["Sn", "2c", 0.5, 0.5, 0], ["F", "2b", 0, 0.5, 0.5], ["F", "4g", 0, 0.2818, 0], ["F", "4i", 0, 0, 0.2263]], "relaxed_in": "r²SCAN+U (U = 1 eV on Cr)", "starting_structure": "a calculated one from the Alexandria database"}, "ground_state": {"method": "r²SCAN+U", "program": "dft", "energy_above_hull_meV_per_atom": 75}, "notes_on_the_results": {"notes": ["By their coarse meshes of k-points, the list's energies can be several meV off.", "Spins are opposed in all of the Cr–Cr pairs at 3.89 Å. The spins form alternating (101) layers, 3.5 Å apart. The pairs that F bridges at over 140° are Cr–F–Cr at 3.89 Å (180°), all opposed.", "This is the lowest state found from six collinear starts. The list's distances and energies, per Cr, are from rougher runs with fewer k-points, on the structure relaxed from parallel spins. With the two compared states relaxed and with the full k-points, this state lies 16.3 meV per Cr below parallel spins. The list leaves out further states, from 0.0 up."]}}